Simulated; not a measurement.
{"formula": "C4H6AgN3O3S", "space_group": "P-1", "property": "Seebeck coefficient against doping and temperature", "of": {"carriers": "electrons"}, "method": {"name": "Boltzmann equation at a constant relaxation time, on r²SCAN's bands with spin–orbit coupling and without rVV10", "program": "The DFT code and BoltzTraP2 26.3.1", "known_error": "In our only tests with gaps over 1 eV in r²SCAN, on three oxides and TiCoSb, whose gaps reach 2.2 eV, it fell short of all 14 measured coefficients, typically by a third. Our checks add no k-points between the lines that a note describes, so a value can occasionally be off by several times what they show, above all where many bands cross near an edge, as in a supercell."}, "notes": ["Each mass is that of one parabolic band with as many electrons and the same conductivity or Seebeck coefficient.", "While one sign of carrier conducts, the coefficient depends on how the relaxation time changes with energy, and not on its length. The second set of values has scattering in proportion to the density of states, which in doped crystals missed measurements by more, nearly always falling short, and sometimes had the wrong sign.", "The highest power factor is sought among the dopings of 10¹⁷ to 10²¹ per cm³ that give the coefficient the carriers' own sign, and leave the Fermi level within 0.5 eV of the gap.", "Doping only moves the Fermi level in the static crystal's bands, which is crude at 10²¹ per cm³. Phonon drag and polarons are left out, and whether the crystal can be so doped or so heated isn't calculated.", "The remaining notes are on the crystal's structure and ground state.", "r²SCAN+rVV10 puts Cu's and Ag's filled d levels too high, so such a compound's gap is typically 0.6 to 1.1 eV too narrow, and can close."], "caution": "Some of these results are doubtful; see the notes after them.", "values": {"net_doping_per_cm3": [1e+18, 1e+19, 1e+20, 1e+21], "seebeck_coefficient_microvolt_per_K": {"300 K": [-602, -404, -212, -51], "600 K": [-673, -474, -277, -86], "900 K": [-703, -505, -306, -106]}, "seebeck_coefficient_with_scattering_by_density_of_states_microvolt_per_K": {"300 K": [-559, -362, -179, -42], "600 K": [-647, -449, -254, -70], "900 K": [-682, -484, -286, -89]}, "seebeck_coefficient_by_axis_microvolt_per_K": {"best conducting": {"300 K": [-605, -408, -215, -51], "600 K": [-674, -476, -278, -86], "900 K": [-704, -505, -307, -106]}, "second": {"300 K": [-606, -408, -216, -53], "600 K": [-676, -478, -281, -88], "900 K": [-706, -508, -309, -108]}, "third": {"300 K": [-544, -346, -150, -13], "600 K": [-609, -411, -214, -50], "900 K": [-655, -457, -260, -91]}}, "conductivity_over_relaxation_time_1e18_per_ohm_m_s": {"300 K": [0.015, 0.15, 1.4, 12], "600 K": [0.013, 0.13, 1.3, 11], "900 K": [0.012, 0.12, 1.2, 10]}, "conductivity_over_relaxation_time_by_axis_1e18_per_ohm_m_s": {"best conducting": {"300 K": [0.03, 0.3, 2.9, 26], "600 K": [0.027, 0.27, 2.7, 24], "900 K": [0.025, 0.24, 2.4, 21]}, "second": {"300 K": [0.012, 0.12, 1.2, 11], "600 K": [0.011, 0.11, 1.1, 9.9], "900 K": [0.01, 0.1, 0.99, 8.7]}, "third": {"300 K": [0.0025, 0.025, 0.21, 0.59], "600 K": [0.0014, 0.014, 0.12, 0.57], "900 K": [0.00093, 0.0093, 0.087, 0.52]}}, "fermi_level_above_the_conduction_band_bottom_eV": {"300 K": [-0.12, -0.06, 0.01, 0.15], "600 K": [-0.29, -0.17, -0.04, 0.14], "900 K": [-0.48, -0.3, -0.11, 0.12]}, "conductivity_mass_in_electron_masses": {"300 K": [1.9, 1.9, 2.0, 2.3], "600 K": [2.1, 2.1, 2.2, 2.5], "900 K": [2.4, 2.4, 2.4, 2.8]}, "seebeck_mass_in_electron_masses": {"300 K": [2.3, 2.3, 2.3, 1.7], "600 K": [2.0, 2.0, 2.0, 1.5], "900 K": [1.7, 1.7, 1.7, 1.3]}, "highest_power_factor_over_relaxation_time_1e10_W_per_m_K2_s": {"300 K": 7.1, "600 K": 13, "900 K": 15}, "doping_at_that_power_factor_per_cm3": {"300 K": 2e+20, "600 K": 3e+20, "900 K": 4e+20}, "seebeck_coefficient_at_that_power_factor_microvolt_per_K": {"300 K": -156, "600 K": -174, "900 K": -187}, "gap_of_these_bands_eV": 2.89}, "structure": {"cell": {"a": 6.699, "b": 7.77, "c": 8.573, "alpha": 99.92, "beta": 97.25, "gamma": 118.45}, "sites": [["Ag", "2i", 0.0277, 0.019, 0.3134], ["C", "2i", 0.2374, 0.6906, 0.7883], ["C", "2i", 0.2421, 0.7303, 0.626], ["C", "2i", 0.2851, 0.7606, 0.355], ["C", "2i", 0.3314, 0.7564, 0.1913], ["O", "2i", 0.1842, 0.3131, 0.9427], ["O", "2i", 0.2284, 0.0628, 0.9785], ["O", "2i", 0.2738, 0.2917, 0.1888], ["N", "2i", 0.1514, 0.8304, 0.5698], ["N", "2i", 0.1773, 0.8489, 0.4165], ["N", "2i", 0.2295, 0.2234, 0.0364], ["H", "2i", 0.0866, 0.6884, 0.8257], ["H", "2i", 0.2318, 0.5483, 0.7883], ["H", "2i", 0.2309, 0.6015, 0.1117], ["H", "2i", 0.2836, 0.8538, 0.1389], ["H", "2i", 0.3959, 0.8123, 0.8773], ["H", "2i", 0.5156, 0.808, 0.1966], ["S", "2i", 0.366, 0.6495, 0.4881]], "relaxed_in": "r²SCAN+rVV10", "starting_structure": "a measured one from the Crystallography Open Database"}, "ground_state": {"method": "r²SCAN+rVV10", "program": "dft", "energy_above_hull_meV_per_atom": 458, "magnetic_order": "none"}, "notes_on_the_results": {"notes": ["The bands have a gap of 2.89 eV, against a gap of 2.91 eV without spin–orbit coupling.", "Within 0.3 eV of their bottom, the conduction bands have minima at the zone-boundary point k = (0.5, −0.5, 0) (one valley). Here k is in the reciprocal axes of the conventional cell. Valleys with a barrier of under 15 meV between them count as one. Where two bands cross, the interpolation can make the crossing look like a valley.", "The sums count the calculated bands' states within 1.2 eV of the band edges, with BoltzTraP2's limit on the Fermi function's argument (fd._FD_XMAX) set to 60. For the second set, our script finds the mean squared velocity at each energy in bins of 0.005 meV, on up to eight randomly shifted k-meshes.", "BoltzTraP2 interpolated the bands from 747 k-points that symmetry leaves distinct, and misses further points near the edges by about 1 meV. The crystal's lattice planes lie up to 8.2 Å apart, so each k-point near a band edge was put on a line of 16 across the zone, at right angles to those planes. As a check, the sums were repeated with lines of half as many, and with a Fourier series that is smoother from one line to the next, each time with other random shifts. That changes the given tables of Seebeck coefficients and conductivities by 1% or less, with a coefficient's size taken as at least 86 μV/K and at most 500.", "The values without an axis are for grains of all orientations side by side. In so low a symmetry the axes are the conductivity's principal ones, which are found anew at each doping and temperature. It can conduct under 5% as well along the third as it does at best, so the coefficient there is of little use.", "The remaining notes are on the crystal's structure and ground state.", "Its volume ends 8% smaller than in the measured structure from which it began. The calculation leaves out thermal and zero-point expansion."]}, "run_times": {"this_property": ["r²SCAN single point, 2 runs (36 atoms): 11 s (36 k-points) and 19 s (120 k-points) on 16 vCPUs (AMD EPYC).", "r²SCAN single point with band energies, 3 runs (36 atoms, 36 k-points): from 9 s (bands at 15 k-points) to 20 s (bands at 78 k-points) on 16 vCPUs (AMD EPYC), summing to 43 s.", "r²SCAN+SOC single point with band energies, 2 runs (36 atoms, 36 k-points): 73 s (bands at 61 k-points) and 2.2 min (bands at 195 k-points) on 16 vCPUs (Intel Xeon).", "r²SCAN+SOC single point with band energies, 3 runs (36 atoms, 36 k-points): from 2.4 min to 9.1 min (both of those: bands at 178 k-points) on 16 vCPUs (Intel Xeon), summing to 17 min.", "BoltzTraP2, band interpolation and Boltzmann transport, 3 runs (36 atoms, 12 bands): from 12 s (375 irreducible k-points) to 20 s (747 irreducible k-points) on 4 vCPUs (AMD EPYC), summing to 52 s.", "BoltzTraP2, band interpolation and search for valleys (36 atoms, 12 bands, 220 irreducible k-points): 2 s on 4 vCPUs (AMD EPYC).", "Together these used 5.8 vCPU-hours."]}}